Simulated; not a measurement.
{"formula": "CuMg30NiO32", "space_group": "P4/mmm", "property": "relaxed structure and formation energy", "method": {"name": "r²SCAN+U (U = 2.4 eV on Ni)", "program": "dft", "known_error": "On oxides and halides with a U in our tests, it missed measured formation enthalpies by 0.03 eV per atom and volumes by 1% on average. Its competing phases and elements may have used any of our builds. Put on one zero, their energies agreed within 0.13 meV per atom in nine of ten, but about one magnetic run in fifty ended in another state."}, "notes": ["A learned potential took the relaxation's first steps, and DFT finished it. No distortion of lower symmetry was looked for, except any that an order of spins or orbitals brings, so the crystal may be unstable against one.", "The hull is built from a list of measured and predicted phases of these elements, in the same method. Most of those were relaxed by a learned potential and then loosely by DFT, which in a few left the potential's cell as it was.", "The energies of the metals with a U, and of O₂, F₂ and Cl₂, each have a shift that is fitted to measured formation enthalpies.", "A label such as Mg1 counts that element's sites, in the structure's order.", "The formation energy is relative to fcc Cu, hcp Mg, Ni's fitted energy and O₂'s fitted energy.", "Our list of phases has no other structure of this formula, so none was compared.", "The relaxed crystal is itself among the listed phases, one from the Materials Project.", "r²SCAN binds monovalent Cu in oxides too weakly against divalent Cu and the metal, by about 0.1 eV for each Cu atom in our test against measurement. So it makes Cu₂O unstable against CuO and Cu, though the real one is stable.", "r²SCAN+U can choose the wrong magnetic order, or give one to a crystal that really has none."], "caution": "Some of these results are doubtful; see the notes after them.", "values": {"formation_energy_eV_per_atom": -2.914, "energy_above_hull_meV_per_atom": 9, "band_gap_eV": 0.73, "density_g_per_cm3": 3.81, "volume_Å3_per_atom": 9.29, "magnetic_order": "ferromagnetic", "kind_of_order_is_decided_in_this_method": false, "net_moment_μB_per_formula_unit": 3.0, "dimensions_of_bonding": 3, "is_polar": false, "nearest_neighbours_Å": {"Ni–O": 2.02, "Cu–O": 2.07, "Mg–O": 2.07}, "neighbours": {"Cu": "6 O (4 at 2.07 and 2 at 2.20 Å) [CuO₆ octahedron]", "Mg1, Mg2, Mg3, Mg4, Mg5, Mg6, Mg7 and Mg8": "6 O at 2.07 to 2.13 Å [MgO₆ octahedron]", "Ni": "6 O (2 at 2.02 and 4 at 2.13 Å) [NiO₆ octahedron]", "O1": "1 Ni at 2.02 Å, 4 Mg at 2.08 Å and 1 Cu at 2.20 Å", "O2, O3, O6, O7 and O8": "6 Mg at 2.09 to 2.13 Å", "O4": "1 Cu at 2.07 Å and 5 Mg (2 at 2.09, 1 at 2.12 and 2 at 2.13 Å)", "O5": "5 Mg (1 at 2.07, 2 at 2.09 and 2 at 2.10 Å) and 1 Ni at 2.13 Å"}, "shortest_distances_of_other_pairs_Å": {"Mg–Mg": 2.94, "Mg–Ni": 2.95, "Cu–Mg": 2.96}, "lowest_mixture_of_other_formulas": [{"formula": "MgO", "space_group": "Fm-3m", "share_of_atoms": 0.844, "formation_energy_eV_per_atom": -3.047, "structure_is_from": "the Materials Project"}, {"formula": "Mg3NiO4", "space_group": "Pm-3m", "share_of_atoms": 0.125, "formation_energy_eV_per_atom": -2.607, "structure_is_from": "the Materials Project"}, {"formula": "CuO", "space_group": "C2/c", "share_of_atoms": 0.031, "formation_energy_eV_per_atom": -0.845, "structure_is_from": "the Materials Project"}], "energy_above_that_mixture_meV_per_atom": 9}, "structure": {"cell": {"a": 8.388, "c": 8.452}, "sites": [["Cu", "1a", 0, 0, 0], ["Mg", "1c", 0.5, 0.5, 0], ["Mg", "1d", 0.5, 0.5, 0.5], ["Mg", "2e", 0, 0.5, 0.5], ["Mg", "2f", 0, 0.5, 0], ["Mg", "4j", 0.2493, 0.2493, 0], ["Mg", "4k", 0.2493, 0.2493, 0.5], ["Mg", "8s", 0.2475, 0, 0.2517], ["Mg", "8t", 0.2496, 0.5, 0.2502], ["Ni", "1b", 0, 0, 0.5], ["O", "2g", 0, 0, 0.2607], ["O", "2h", 0.5, 0.5, 0.2494], ["O", "4i", 0, 0.5, 0.2484], ["O", "4l", 0.2467, 0, 0], ["O", "4m", 0.2537, 0, 0.5], ["O", "4n", 0.2491, 0.5, 0], ["O", "4o", 0.2502, 0.5, 0.5], ["O", "8r", 0.2497, 0.2497, 0.2497]], "relaxed_in": "r²SCAN+U (U = 2.4 eV on Ni)", "before_relaxation": {"source": "a calculated one from the Materials Project", "space_group": "P4/mmm", "cell": {"a": 8.505, "c": 8.505}, "sites": [["Cu", "1a", 0, 0, 0], ["Mg", "1c", 0.5, 0.5, 0], ["Mg", "1d", 0.5, 0.5, 0.5], ["Mg", "2e", 0, 0.5, 0.5], ["Mg", "2f", 0, 0.5, 0], ["Mg", "4j", 0.2494, 0.2494, 0], ["Mg", "4k", 0.2496, 0.2496, 0.5], ["Mg", "8s", 0.2493, 0, 0.2497], ["Mg", "8t", 0.25, 0.5, 0.2499], ["Ni", "1b", 0, 0, 0.5], ["O", "2g", 0, 0, 0.2519], ["O", "2h", 0.5, 0.5, 0.25], ["O", "4i", 0, 0.5, 0.2502], ["O", "4l", 0.2537, 0, 0], ["O", "4m", 0.2511, 0, 0.5], ["O", "4n", 0.25, 0.5, 0], ["O", "4o", 0.2499, 0.5, 0.5], ["O", "8r", 0.2498, 0.2498, 0.25]]}}, "notes_on_the_results": {"notes": ["Another state ties with parallel spins, which are shown by convention.", "Through its 6 O, Cu shares edges with 12 Mg, and corners with 4 Mg and 2 Ni. Through its 6 O, each Mg shares edges with 0 to 1 Cu, 10 to 12 Mg and 0 to 1 Ni, and corners with 0 to 2 Cu, 4 to 6 Mg (Mg–O–Mg 176 to 180°) and 0 to 2 Ni. Through its 6 O, Ni shares edges with 12 Mg, and corners with 2 Cu and 4 Mg.", "The magnetic order is undecided, since the lowest states are too close to rank with confidence.", "Occupations of the d shells' natural orbitals, out of 1 for each spin, with U = 2.4 eV on Ni: Ni, majority 1.00 × 5 and minority 1.00 × 3, 0.18, 0.14.", "Whether the band gap is direct is left open, since the calculated cell is nearly 32 copies of a smaller one, whose bands it folds together.", "The crystal has moments on Cu, which has no U, and in our tests on such compounds the gap in r²SCAN+U was typically a third of HSE06's."]}, "run_times": {"relaxation_and_ground_state": ["The learned potential PET-OMat, first guess at the structure, which DFT may not use (64 atoms): 10 s on 4 vCPUs (AMD EPYC).", "r²SCAN+U single point, 17 runs: from 11 s (64 atoms, 36 k-points, spin-polarised, light settings) to 90 s (128 atoms, 16 k-points, spin-polarised, light settings) on 16 vCPUs, summing to 10 min.", "r²SCAN+U search for the lowest filling of the orbitals (64 atoms, 4 k-points, spin-polarised, light settings): 66 s on 4 vCPUs (AMD EPYC).", "r²SCAN+U relaxation (64 atoms, 36 k-points, spin-polarised, 6 steps): 30 s on 16 vCPUs (AMD EPYC).", "r²SCAN+U single point with band energies, 2 runs (64 atoms, 96 k-points, spin-polarised): 65 s (bands at 47 k-points) and 98 s (bands at 35 k-points) on 16 vCPUs.", "Together these used 3.6 vCPU-hours."]}}